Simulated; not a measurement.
{"formula": "Sr6Au2Ga", "space_group": "Fmmm", "property": "Bader charges", "method": {"name": "r²SCAN+rVV10, with Bader's analysis of the density", "program": "our DFT code", "known_error": "In our tests on over 100 crystals, our DFT code's and VASP's mean charges of an element differed by 0.01 e in the median, and by about 0.3 e at most, in perchlorates, where our DFT code's match a calculation with all the electrons."}, "notes": ["Sites are numbered by element in the order of the structure's list, and are given only where an element's atoms differ by 0.05 e or more.", "A Bader charge is not an oxidation state: in a salt it's usually smaller, and in an alloy it also counts how the atoms share the space.", "Our own script averages the atoms' charges, and gives any maximum of the density on a bond between two like atoms of a non-metal or metalloid to those atoms.", "Electrons between the atoms, as in an electride, count as an atom's unless the density has a maximum there.", "The values leave out spin–orbit coupling."], "values": {"mean_charges_e": {"Sr": 1.03, "Au": -2.09, "Ga": -1.97}, "charges_of_unlike_sites_e": {"Sr1": 1.08, "Sr2": 1.0}, "mean_basin_volumes_Å3": {"Sr": 29.0, "Au": 49.8, "Ga": 48.4}}, "structure": {"cell": {"a": 5.474, "b": 14.294, "c": 16.458}, "sites": [["Sr", "8h", 0, 0.37, 0], ["Sr", "16m", 0, 0.1261, 0.1688], ["Au", "8i", 0, 0, 0.3387], ["Ga", "4a", 0, 0, 0]], "relaxed_in": "r²SCAN+rVV10", "starting_structure": "a calculated one from the Alexandria database"}, "ground_state": {"method": "r²SCAN+rVV10", "program": "our DFT code", "energy_above_hull_meV_per_atom": 43, "magnetic_order": "none"}, "run_times": {"this_property": ["Our DFT code, r²SCAN+rVV10 single point with Bader charges (9 atoms, 324 k-points): 16 s on 16 vCPUs (Intel Xeon)."]}}